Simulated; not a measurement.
{"formula": "Ni9AlSn2", "space_group": "P4/mmm", "property": "electric field gradients and quadrupole couplings", "method": {"name": "r²SCAN", "program": "our DFT code", "known_error": "In our tests on 74 crystals, none a known magnet or with a U, 83 quadrupole couplings lay typically 10% from the measured ones, but small ones can be far off, and in four salts with nearly degenerate d orbitals Fe's Mössbauer splittings were mostly 1.6 to 3 times too large."}, "notes": ["The gradients are for atoms at rest. Vzz is the tensor's principal value of largest size. A coupling is the size of eQVzz/h, for the isotope's tabulated quadrupole moment Q (Stone, IAEA, INDC(NDS)-0833, 2021). A site's number counts its element's sites in the structure's order.", "Spin–orbit coupling is left out, which can move the gradients at and beside Sn. In our tests it moved some heavy elements' by next to nothing, and Bi's in Bi₂Se₃ by over half.", "The gradient at Ni1, Ni2, Ni3 and Ni4 is less sure than the known error says. In our repeats of gradients over 0.3 × 10²¹ V/m² that passed our other checks, our DFT code's and VASP's sizes differed by over a quarter at 17 of 48 sites of Ni and 12 of 44 of Ir, against 4% of all others.", "The gradients are those of the magnetic state, whose order, uneven filling of the orbitals or slight distortion can give a site a gradient or an asymmetry that the structure's symmetry forbids. Where it makes a site's atoms differ, the largest is given. An NQR line leaves out the hyperfine field of that order, which would split it."], "caution": "Some of these results are doubtful; see the notes after them.", "structure": {"cell": {"a": 3.648, "c": 10.846}, "sites": [["Ni", "1a", 0, 0, 0], ["Ni", "2e", 0, 0.5, 0.5], ["Ni", "2g", 0, 0, 0.3289], ["Ni", "4i", 0, 0.5, 0.1546], ["Al", "1c", 0.5, 0.5, 0], ["Sn", "2h", 0.5, 0.5, 0.3276]], "relaxed_in": "r²SCAN", "starting_structure": "a calculated one from the Alexandria database"}, "values": {"sites": {"Ni1": {"Vzz_1e21_V_per_m2": -0.68, "asymmetry": 0.0, "isotope": "61Ni", "quadrupole_coupling_size_MHz": 2.65, "highest_NQR_line_MHz": 1.33}, "Ni2": {"Vzz_1e21_V_per_m2": -4.12, "asymmetry": 0.12, "isotope": "61Ni", "quadrupole_coupling_size_MHz": 16.2, "highest_NQR_line_MHz": 8.1}, "Ni3": {"Vzz_1e21_V_per_m2": -3.84, "asymmetry": 0.0, "isotope": "61Ni", "quadrupole_coupling_size_MHz": 15.1, "highest_NQR_line_MHz": 7.53}, "Ni4": {"Vzz_1e21_V_per_m2": -2.46, "asymmetry": 0.08, "isotope": "61Ni", "quadrupole_coupling_size_MHz": 9.64, "highest_NQR_line_MHz": 4.82}, "Al": {"Vzz_1e21_V_per_m2": -0.08, "asymmetry": 0.0, "Vzz_axis": "along c", "isotope": "27Al", "quadrupole_coupling_size_MHz": 0.269, "highest_NQR_line_MHz": 0.081}, "Sn": {"Vzz_1e21_V_per_m2": 1.7, "asymmetry": 0.0}}}, "ground_state": {"method": "r²SCAN", "program": "our DFT code", "energy_above_hull_meV_per_atom": 11, "magnetic_order": "antiferromagnetic", "kind_of_order_is_decided_in_this_method": false}, "notes_on_the_results": {"notes": ["By Löwdin's projections, Al's p orbital along the axis of Vzz holds 0.84 electrons, and the two across it 0.85 each on average. These counts move charge from anions to cations, so they compare only between sites with like neighbours, and to about 0.03 electron. In our tests an imbalance of under 0.2 electron followed the gradient poorly.", "At Ni1, Ni2, Ni3, Ni4 and Sn, a coarser mesh of k-points may change the gradient by up to a quarter, or by 0.04 × 10²¹ V/m² where it is small.", "The remaining notes are on the crystal's structure and ground state.", "The magnetic order is undecided, since the lowest states are too close to rank with confidence. DFT often gives a metal weak moments that the real one lacks, so this one's may not be real."]}, "run_times": {"this_property": ["Our DFT code, r²SCAN single point with electric field gradients, 2 runs (24 atoms, spin-polarised): 62 s (392 k-points) and 87 s (676 k-points) on 16 vCPUs (AMD EPYC).", "Our DFT code, r²SCAN single point (24 atoms, 392 k-points, spin-polarised): 78 s on 16 vCPUs (AMD EPYC).", "Together these used 61 vCPU-minutes."]}}